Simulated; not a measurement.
{"formula": "Rb2NiF4", "space_group": "I4/mmm", "property": "band gap and magnetic moments under pressure", "method": {"name": "r²SCAN+U (U = 2.4 eV on Ni), from cells of slightly less and more volume with the shape and atoms relaxed, at 0 K", "program": "dft", "known_error": "In our tests of r²SCAN on nine mostly stiff crystals without moments, the gap's dE/d ln V was on average 1.0 eV from the measured one and its dE/dP 7 meV per GPa, though a soft crystal's error per GPa can be many times that, and those tests say nothing of a magnet's slopes."}, "notes": ["The remaining notes are on the crystal's structure and ground state.", "In our tests on five chlorides and bromides, the gap in r²SCAN with a U was up to 1.5 eV too narrow. We have tested no fluoride, whose gap may be several eV too narrow.", "r²SCAN+U can choose the wrong magnetic order, or give one to a crystal that really has none."], "values": {"gap_slope_with_pressure_meV_per_GPa": 27.3, "gap_slope_with_log_volume_eV": -1.31, "least_direct_gap_slope_with_log_volume_eV": -1.39, "log_moment_slope_with_log_volume": 0.01, "hydrostatic_bulk_modulus_GPa": 48.1}, "structure": {"cell": {"a": 4.09, "c": 13.699}, "sites": [["Rb", "4e", 0, 0, 0.3535], ["Ni", "2a", 0, 0, 0], ["F", "4c", 0, 0.5, 0], ["F", "4e", 0, 0, 0.1462]], "relaxed_in": "r²SCAN+U (U = 2.4 eV on Ni)", "starting_structure": "a calculated one from the Materials Project"}, "ground_state": {"method": "r²SCAN+U", "program": "dft", "energy_above_hull_meV_per_atom": 0, "band_gap_eV": 5.13, "magnetic_order": "antiferromagnetic"}, "notes_on_the_results": {"notes": ["With 2% less and more volume (steps of 0.02 in ln V), and the shape and atoms relaxed, in the same magnetic order, the pressure changes by +1.03 and −0.90 GPa, which is a bulk modulus of 48.1 GPa. Each 1% of volume changes a by 0.29% and c by 0.42%.", "The r²SCAN+U gap changes by +26 meV when squeezed and by −27 meV when stretched, so dE/d ln V is −1.31 eV and dE/dP is 27.3 meV per GPa.", "The least direct gap changes by +27 meV when squeezed and by −28 meV when stretched, so its dE/d ln V is −1.39 eV and its dE/dP is 29.0 meV per GPa.", "The integral of the spin density's size, which is 0.28 μB per atom, changes by −0.03% when squeezed and by +0.02% when stretched, so d ln m/d ln V is 0.01."]}, "run_times": {"this_property": ["r²SCAN+U relaxation in a fixed cell, 6 runs (14 atoms, 200 k-points, spin-polarised): from 14 s (1 step) to 26 s (4 steps) on 16 vCPUs (AMD EPYC), summing to 2.1 min.", "r²SCAN+U single point with band energies, 3 runs (14 atoms, 200 k-points, bands at 35 k-points, spin-polarised): 11 to 19 s each on 16 vCPUs (AMD EPYC), summing to 42 s.", "Together these used 46 vCPU-minutes."]}}